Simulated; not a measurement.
{"formula": "Pm2GaSbO7", "space_group": "Imma", "property": "relaxed structure and formation energy", "method": {"name": "r²SCAN", "program": "our DFT code", "known_error": "On compounds of trivalent lanthanides with 4f in the core in our tests, it missed measured volumes by 1.5% and five formation enthalpies by 0.1 eV per atom on average. Its competing phases and elements may have used any of our builds. Put on one zero, their energies agreed within 0.13 meV per atom in nine of ten, but about one magnetic run in fifty ended in another state."}, "notes": ["A learned potential took the relaxation's first steps, and DFT finished it. No distortion of lower symmetry was looked for, except any that an order of spins or orbitals brings, so the crystal may be unstable against one.", "The values with spin–orbit coupling rest on a further run, with no atom moved. All the others leave it out.", "The hull is built from a list of measured and predicted phases of these elements, in the same method. Most of those were relaxed by a learned potential and then loosely by DFT, which in a few left the potential's cell as it was.", "The density takes Pm's mass number as 145.", "A label such as Pm1 counts that element's sites, in the structure's order.", "Our list of phases has no other structure of this formula, so none was compared.", "Pm is calculated as trivalent, with its 4f electrons held in the core, so their moment and levels are left out. Its PAW file is pslibrary's, regenerated with an added f projector that was set by agreement with VASP.", "Holding 4f in the core leaves false steps in formation energy from one lanthanide to the next. In our tests against measurement, and relative to La₂O₃, the sesquioxides in plain r²SCAN are bound too weakly by 0.4 eV for each Pr, 0.25 for Nd and 0.1 for Sm, and too strongly by up to 0.1 for Tb to Er and 0.2 for Tm. Gd's and Lu's, with 4f in the valence, are 0.15 and 0.2 too weak on that scale. The steps are smaller in alloys. The energy above the hull mostly cancels these steps. A frozen 4f shell overstates the lanthanides' contraction. In our r²SCAN tests against measured cells, insulators' volumes were typically 2% too large with Pr or Nd and 1 to 2% too small with Dy to Tm, against 0.5% too large with Y, La or Lu.", "Promethium has no stable isotope, so this crystal is radioactive.", "The gap in r²SCAN is usually too narrow, but the 4f levels that are left out, above all Pr's and Tb's, can really lie inside a wide gap, and make the real one narrower still.", "Its values with spin–orbit coupling are our DFT code's without it, plus the changes that VASP finds in r²SCAN, since our DFT code can't add it with our PAW files that hold 4f electrons in the core."], "structure": {"cell": {"a": 7.28, "b": 7.398, "c": 10.365}, "sites": [["Pm", "4a", 0, 0, 0], ["Pm", "4c", 0.25, 0.25, 0.25], ["Ga", "4d", 0.25, 0.25, 0.75], ["Sb", "4b", 0, 0, 0.5], ["O", "4e", 0, 0.25, 0.1254], ["O", "4e", 0, 0.25, 0.4229], ["O", "4e", 0, 0.25, 0.8291], ["O", "16j", 0.2007, 0.0422, 0.625]], "relaxed_in": "r²SCAN", "before_relaxation": {"source": "a guess, made by putting other elements into another crystal's structure, and relaxing or resizing it with learned potentials", "space_group": "Imma", "cell": {"a": 7.292, "b": 7.399, "c": 10.384}, "sites": [["Pm", "4a", 0, 0, 0], ["Pm", "4c", 0.25, 0.25, 0.25], ["Ga", "4d", 0.25, 0.25, 0.75], ["Sb", "4b", 0, 0, 0.5], ["O", "4e", 0, 0.25, 0.1255], ["O", "4e", 0, 0.25, 0.4217], ["O", "4e", 0, 0.25, 0.8311], ["O", "16j", 0.2023, 0.04, 0.6251]]}}, "values": {"formation_energy_eV_per_atom": -2.75, "energy_above_hull_meV_per_atom": 8, "band_gap_eV": 3.11, "gap_is_direct": false, "least_direct_gap_eV": 3.19, "density_g_per_cm3": 7.06, "volume_Å3_per_atom": 12.69, "magnetic_order_without_4f_moments": "none", "formation_energy_with_spin_orbit_eV_per_atom": -2.742, "band_gap_with_spin_orbit_eV": 3.11, "least_direct_gap_with_spin_orbit_eV": 3.19, "dimensions_of_bonding": 3, "is_polar": false, "nearest_neighbours_Å": {"Sb–O": 1.98, "Ga–O": 2.0, "Pm–O": 2.23}, "neighbours": {"Pm1 and Pm2": "8 O (2 at 2.23 to 2.26 and 6 at 2.55 to 2.56 Å, the nearest two 180° apart)", "Ga": "6 O (2 at 2.00 and 4 at 2.04 Å) [GaO₆ octahedron, angles 82 to 98°]", "Sb": "6 O (4 at 1.98 and 2 at 2.02 Å) [SbO₆ octahedron, angles 83 to 97°]", "O1": "4 Pm (2 at 2.23 and 2 at 2.26 Å)", "O2": "2 Sb at 2.02 Å (133° apart) and 2 Pm at 2.55 Å", "O3": "2 Ga at 2.00 Å (131° apart) and 2 Pm at 2.56 Å", "O4": "1 Sb at 1.98 Å, 1 Ga at 2.04 Å (Sb–O–Ga 132°) and 2 Pm at 2.55 Å"}, "shortest_distances_of_other_pairs_Å": {"Pm–Pm": 3.64, "Pm–Sb": 3.64, "Ga–Ga": 3.64, "Pm–Ga": 3.67, "Ga–Sb": 3.67, "Sb–Sb": 3.7}, "lowest_mixture_of_other_formulas": [{"formula": "PmSbO4", "space_group": "P2_1/c", "share_of_atoms": 0.436, "formation_energy_eV_per_atom": -2.574, "structure_is_by_analogy": true}, {"formula": "Pm3Ga5O12", "space_group": "Ia-3d", "share_of_atoms": 0.364, "formation_energy_eV_per_atom": -2.766, "structure_is_from": "OQMD"}, {"formula": "Pm3SbO7", "space_group": "Cmcm", "share_of_atoms": 0.2, "formation_energy_eV_per_atom": -3.142, "structure_is_by_analogy": true}], "energy_above_that_mixture_meV_per_atom": 8}, "notes_on_the_results": {"notes": ["Through its 8 O, Pm1 shares edges with 6 Pm, 4 Ga and 2 Sb. Through its 8 O, Pm2 shares edges with 6 Pm, 2 Ga and 4 Sb. Through its 6 O, Ga shares edges with 6 Pm, and corners with 2 Ga (Ga–O–Ga 131°) and 4 Sb. Through its 6 O, Sb shares edges with 6 Pm, and corners with 4 Ga and 2 Sb (Sb–O–Sb 133°).", "The formation energy is relative to double hcp Pm, α-Ga, rhombohedral Sb and O₂ molecules.", "The relaxed crystal is itself among the listed phases, one built by analogy with a form of Gd₂GaSbO₇.", "No moments survive from a start with parallel spins.", "The band gap is indirect, from a point near k = (0.62, 0, 0) to Γ. The least direct gap lies at Γ. Here k is in the reciprocal axes of the conventional cell.", "In VASP's r²SCAN, the gap with spin–orbit coupling is 3.11 eV, against 3.11 eV without it."]}, "run_times": {"relaxation_and_ground_state": ["The learned potential PET-OMat, first guess at the structure, which DFT may not use (22 atoms): 7 s on 4 vCPUs (AMD EPYC).", "Our DFT code, r²SCAN single point, 2 runs (22 atoms): 27 s (5×5×5 k-mesh) and 35 s (45 k-points, spin-polarised) on 4 vCPUs (Intel Xeon).", "Our DFT code, r²SCAN relaxation (22 atoms, 45 k-points, 5 steps): 10 s on 16 vCPUs (Intel Xeon).", "Our DFT code, r²SCAN single point with band energies (22 atoms, 45 k-points, bands at 55 k-points): 16 s on 16 vCPUs (Intel Xeon).", "Our DFT code, r²SCAN single point with band energies, 2 runs (22 atoms, 45 k-points): 18 s (bands at 11 k-points) and 25 s (bands at 15 k-points) on 4 vCPUs (Intel Xeon)."]}}